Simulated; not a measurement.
{"material": "Pd(001) on SrF₂(110) (fluorite structure)", "family": "metal films on oxides and halides", "design": {"metal": "Pd(001)", "substrate": "SrF2(110)"}, "interface": "Pd(001) on SrF₂(110) (fluorite structure)", "metal_structure": "fcc", "model": "A clean film on a clean face, at 0 K. It is strained to a common cell with at least six of its atoms to a layer, and never to a smaller one or a multiple of that, even where the two lattices match, so it usually meets the face at many different sites. The work of adhesion is the work to part them, or twice the metal's surface energy if that is less. The contact angle follows from it by the Young–Dupré equation.", "method": "r²SCAN+rVV10 with PAW at 450 eV, in the DFT code. The learned potential PET-MAD searched for the face's reconstruction and the film's placing, and DFT relaxed the lowest that it found, with the ceramic's lower half held and the film's outer layers rigid. There is no dipole correction. Each material's crystal and surface energy, and an insulator's band edges, were calculated once beforehand, and aren't among this design's timed runs.", "check_against_measurements": {"summary": "The work of adhesion was compared with published wetting, mostly read at second hand (Harding 1970, Ogino 1973, Li 1992, Gladkikh 2015, and others). Nearly all is of liquid drops, whose works were divided by 0.78, the median ratio of the liquids' measured tensions to the calculated surface energies. On 46 pairs, changes were 0.73 J/m² off, against 0.84 for predicting none, but changes of substrate alone were no better than predicting none, and Fe, Co and Ni on silica came out about 1 J/m² too low. So the least change is supported only for a change of metal. A single contact angle, fitted to all pairs, does better, at 0.60. Pairs that reacted in the laboratory were left out, though some are allowed here, such as Ti on MgO. The angle was not scored, and the height and the barrier are unchecked. Three pairs that were found later, on Y₂O₃ and BaTiO₃, were missed by 0.4 to 0.6 J/m², and leave those figures nearly as they are. Only 16 of the listed crystals were compared, so the rest are unchecked, as are films of Sb, Bi and compounds.", "properties": {"work of adhesion": {"bar": "missed, with an error in a change of 0.73 J/m² where at most 0.45 was allowed, and 73% of signs right where 80% were needed", "least_change_taken_as_resolved": "0.8 J/m²"}}, "failed": {"a work of adhesion's change between two substrates": "an error in a change of 0.68 J/m², against a bar of 0.45 and 0.60 for predicting no change"}}, "work_of_adhesion_J_per_m2": 0.65, "work_to_part_J_per_m2": 0.65, "work_to_part_before_sides_relax_J_per_m2": 0.69, "work_to_part_by_PET_MAD_J_per_m2": 0.35, "given_back_as_sides_relax_J_per_m2": {"film": 0.03, "ceramic": 0.01}, "contact_angle_degrees": 134, "metal_surface_energy_J_per_m2": 2.1, "ceramic_surface_energy_mean_of_both_faces_J_per_m2": 0.75, "first_layer_above_highest_ceramic_atom_angstrom": 2.5, "first_layer_to_nearest_ceramic_atom": {"Pd–F": {"least_angstrom": 2.51, "mean_angstrom": 2.82, "film_atoms": 6, "film_atoms_near_the_least": 4, "near_means_within_angstrom": 0.35}, "Pd–Sr": {"least_angstrom": 3.11, "mean_angstrom": 3.24, "film_atoms": 6, "film_atoms_near_the_least": 6, "near_means_within_angstrom": 0.35}}, "in_the_top_angstrom_of_a_cell_of_the_bare_face": "2 F and 1 Sr", "area_angstrom2": 47.0, "film_principal_strains": [0.0472, -0.0127], "angle_as_laid_between_film_shortest_in_plane_bond_and_face_shortest_repeat_degrees": 0.0, "k_mesh": [5, 3, 1], "electron_barrier_with_HSE06_edges_eV": 4.46, "ceramic_HSE06_gap_on_its_mesh_eV": 9.11, "barrier_range_over_the_middle_atoms_eV": 0.19, "barrier_definition": "The bulk's HSE06 conduction edge, lined up on the electrostatic potential at the slab's middle atoms, less the slab's r²SCAN+rVV10 Fermi level. The range is the span of those atoms' line-ups. That span is between single sites of a thin, relaxed slab, and isn't the mean's error. In 173 test designs the innermost atoms alone moved the mean by at most about 0.25 eV.", "bulk_HSE06_and_r2SCAN_edges_seconds_on_16_CPUs": 8, "structure_relaxed_by_PET_MAD": {"cell_angstrom": [[0.0, 5.763, 0.0], [-8.151, 0.0, 0.0], [0.0, 0.0, 27.463]], "elements": ["F", "F", "Sr", "Sr", "F", "F", "F", "F", "Sr", "Sr", "F", "F", "F", "F", "Sr", "Sr", "F", "F", "F", "F", "Sr", "Sr", "F", "F", "F", "F", "Sr", "Sr", "F", "F", "Pd", "Pd", "Pd", "Pd", "Pd", "Pd", "Pd", "Pd", "Pd", "Pd", "Pd", "Pd", "Pd", "Pd", "Pd", "Pd", "Pd", "Pd", "Pd", "Pd", "Pd", "Pd", "Pd", "Pd"], "positions_angstrom": [[-2.037, 4.409, 5.5], [-6.113, 4.409, 5.5], [-4.076, 0.003, 5.627], [-0.001, 0.003, 5.627], [-2.037, 1.361, 5.502], [-6.112, 1.361, 5.502], [-4.076, 1.444, 7.546], [-0.001, 1.444, 7.546], [-2.04, 2.885, 7.472], [-6.116, 2.885, 7.472], [-4.076, 4.322, 7.543], [-0.001, 4.322, 7.543], [-2.038, 4.322, 9.581], [-6.113, 4.322, 9.581], [-4.075, 0.0, 9.581], [0.0, 0.0, 9.581], [-2.038, 1.441, 9.581], [-6.113, 1.441, 9.581], [-4.075, 1.44, 11.646], [-8.151, 1.455, 11.61], [-2.04, 2.879, 11.68], [-6.113, 2.879, 11.679], [-4.076, 4.316, 11.643], [-8.151, 4.304, 11.606], [-2.009, 4.35, 13.733], [-6.141, 4.349, 13.732], [-4.076, 5.756, 13.59], [-0.0, 5.758, 13.527], [-2.015, 1.394, 13.737], [-6.136, 1.394, 13.734], [-4.078, 7.215, 16.362], [-1.391, 7.214, 16.121], [-6.763, 7.218, 16.122], [-4.079, 10.06, 16.362], [-1.392, 10.053, 16.123], [-6.764, 10.056, 16.123], [-5.475, 8.636, 18.158], [-2.689, 8.635, 18.159], [-0.007, 8.635, 18.054], [-5.475, 5.754, 18.138], [-2.689, 5.753, 18.138], [-0.007, 5.754, 18.032], [-4.084, 7.194, 20.017], [-1.367, 7.194, 20.017], [-6.8, 7.194, 20.017], [-4.084, 10.076, 20.017], [-1.367, 10.076, 20.017], [-6.8, 10.076, 20.017], [-5.442, 8.635, 21.963], [-2.725, 8.635, 21.963], [-0.008, 8.635, 21.963], [-5.442, 5.753, 21.963], [-2.725, 5.753, 21.963], [-0.008, 5.753, 21.963]]}, "structure_relaxed_by_DFT": {"cell_angstrom": [[0.0, 5.763, 0.0], [-8.151, 0.0, 0.0], [0.0, 0.0, 27.463]], "elements": ["F", "F", "Sr", "Sr", "F", "F", "F", "F", "Sr", "Sr", "F", "F", "F", "F", "Sr", "Sr", "F", "F", "F", "F", "Sr", "Sr", "F", "F", "F", "F", "Sr", "Sr", "F", "F", "Pd", "Pd", "Pd", "Pd", "Pd", "Pd", "Pd", "Pd", "Pd", "Pd", "Pd", "Pd", "Pd", "Pd", "Pd", "Pd", "Pd", "Pd", "Pd", "Pd", "Pd", "Pd", "Pd", "Pd"], "positions_angstrom": [[-2.037, 4.409, 5.5], [-6.113, 4.409, 5.5], [-4.076, 0.003, 5.627], [-0.001, 0.003, 5.627], [-2.037, 1.361, 5.502], [-6.112, 1.361, 5.502], [-4.076, 1.444, 7.546], [-0.001, 1.444, 7.546], [-2.04, 2.885, 7.472], [-6.116, 2.885, 7.472], [-4.076, 4.322, 7.543], [-0.001, 4.322, 7.543], [-2.038, 4.322, 9.581], [-6.113, 4.322, 9.581], [-4.075, 0.0, 9.581], [0.0, 0.0, 9.581], [-2.038, 1.441, 9.581], [-6.113, 1.441, 9.581], [-4.071, 1.44, 11.625], [-8.158, 1.448, 11.602], [-2.039, 2.881, 11.676], [-6.114, 2.882, 11.673], [-4.077, 4.323, 11.623], [-8.153, 4.317, 11.602], [-2.023, 4.377, 13.667], [-6.137, 4.365, 13.685], [-4.084, 5.764, 13.579], [-0.001, 5.766, 13.545], [-2.024, 1.405, 13.711], [-6.138, 1.396, 13.674], [-4.085, 7.212, 16.333], [-1.39, 7.223, 16.136], [-6.773, 7.213, 16.172], [-4.08, 10.051, 16.338], [-1.387, 10.061, 16.147], [-6.771, 10.058, 16.166], [-5.471, 8.634, 18.14], [-2.692, 8.632, 18.136], [-0.011, 8.634, 18.064], [-5.468, 5.751, 18.115], [-2.694, 5.754, 18.11], [-0.01, 5.755, 18.046], [-4.082, 7.192, 19.974], [-1.365, 7.192, 19.974], [-6.798, 7.192, 19.974], [-4.082, 10.074, 19.974], [-1.365, 10.074, 19.974], [-6.798, 10.074, 19.974], [-5.44, 8.633, 21.919], [-2.723, 8.633, 21.919], [-0.006, 8.633, 21.919], [-5.44, 5.752, 21.919], [-2.723, 5.752, 21.919], [-0.006, 5.752, 21.919]]}, "run_times": ["search of a film's placings with PET-MAD (54 atoms): 44 s on 16 vCPUs (AMD EPYC).", "r²SCAN+rVV10 relaxation of a slab, 5 runs (24 to 54 atoms): 34 to 96 s each on 16 vCPUs (AMD EPYC, Intel Xeon).", "r²SCAN+rVV10 levels of a slab (54 atoms): 40 s on 16 vCPUs (Intel Xeon)."]}